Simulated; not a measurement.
{"material": "amorphous SiO₂/largely crystalline HfO₂ with an oxide layer of 75% B and 25% La", "family": "dipole layers between amorphous silica and largely crystalline hafnia", "design": {"dopant": "B", "codopant": "La", "share": 25}, "added_cations_1e14_per_cm2": {"B": 5.44, "La": 1.81}, "method": "Learned potentials made this structure. NEP89 quenched the two films, and PET-MAD relaxed them, and then, with every mass set to 25 u, melted the middle of the stack at 5000 K, held it at 3200 K for 4.5 ps, cooled it to 1400 K in 9 ps and then to 100 K, and relaxed it. r²SCAN at 500 eV (PAW, Γ point, dipole correction) then relaxed it for up to 12 steps, towards 0.12 eV/Å. Atoms tagged 0 stayed where the potentials put them, and those tagged 2 moved as one body. The undoped stacks' and crystalline oxides' values were calculated beforehand in the DFT code, with the same PAW files. A threshold shift is the vacuum step of a blank, which is the same stack with a layer of HfO₂, less this stack's.", "check_against_measurements": "This method missed its check: for six elements, differences between mean shifts were 0.32 V off, where 0.25 was allowed and predicting no change gives 0.44. That supports a large change's direction, and not its size. The other quantities are unchecked.", "limits": "There is no silicon channel, gate metal or fixed charge, and the layer was put at the interface by hand. The potentials have no explicit long-range electrostatics. PET-MAD's energies favour large dipoles more than r²SCAN's do, so it probably exaggerates differences between layers. The slab's free faces can set its gap. The melt's height is fixed by an assumed volume for each oxide, which the added thickness mostly repeats.", "note": "This is one small glass. Its step scatters from glass to glass by 0.6 to 1.2 V, depending on the layer, so only the mean of many is a prediction. A state's shares are as the DFT code divides it among the atoms, and another division would give other shares.", "zero_of_the_shifts": "The blank only adds HfO₂ to HfO₂, which should shift nothing, yet its vacuum step lies 0.26 ± 0.05 V from that of the stack with no layer, for an unknown cause. So the zero of these shifts is unsure by about that much, and those from the blank were mostly more negative than the measured ones.", "threshold_shift_of_all_cells_V": {"mean": -0.348, "standard_error": 0.078, "cells": 126, "mean_from_the_stack_with_no_layer": -0.085}, "r2SCAN": {"vacuum_step_hafnia_less_silica_eV": -1.674, "slab_gap_eV": 3.441, "highest_filled_state_shares": {"O": 0.93, "Si": 0.03, "Hf": 0.0, "B": 0.01, "La": 0.03}, "lowest_empty_state_shares": {"O": 0.44, "Si": 0.0, "Hf": 0.56, "B": 0.0, "La": 0.0}, "threshold_shift_V": 1.127, "largest_force_left_eV_per_angstrom": 0.043, "dopants": {"B": {"effective_coordination_number": 3.34, "oxygen_bond_angstrom": 1.418, "share_of_its_oxygens_on_Si": 0.33, "share_of_its_oxygens_on_Hf": 0.56}, "La": {"effective_coordination_number": 4.45, "oxygen_bond_angstrom": 2.363, "share_of_its_oxygens_on_Si": 0.4, "share_of_its_oxygens_on_Hf": 0.6}}, "Si_O_Si_bridges": 43, "oxygens_on_one_Si": 10, "O_O_bonds": 0}, "structure_from_the_learned_potentials": {"cell_angstrom": [10.5, 10.5, 29.0], "elements": "O O Si Si O O O O O Si O O O Si Si Si O O Si O Si O O Si O Si O Si O O O O O O O Si Si O Si O Si Si Si O O O Si Si O Si O O O O Si O O Si O O O O O O Si O O O O O Si O Hf O O O O Hf Hf Hf O O O O O Hf O Hf O Hf O O O O Hf Hf O O Hf O O O Hf Hf Hf O O O O Hf O O Hf O O Hf Hf O O O O O O O O Hf O Hf O O O O Hf O O O Hf Hf O Hf O O Hf O B O O O O B B B O O O O O O O B B La O La", "tags": "01011100010100111110101100111011011000000010000101000001101110110101001122121222111121212111222212121112122211222112112212211112111212212221121211111111111111111111", "positions_angstrom": [[4.548, 9.423, 6.342], [9.913, 3.455, 9.375], [1.286, 8.733, 8.951], [0.355, 2.225, 9.89], [4.866, 7.37, 15.966], [3.463, 0.677, 10.55], [8.358, 1.677, 8.512], [8.595, 7.397, 7.805], [8.01, 4.345, 7.617], [4.492, 6.651, 10.308], [7.079, 8.586, 5.852], [10.169, 1.009, 10.706], [4.397, 6.359, 8.729], [4.321, 5.8, 7.232], [4.339, 8.157, 12.043], [3.174, 0.47, 12.142], [8.748, 8.54, 10.125], [4.909, 5.391, 11.233], [8.912, 4.974, 11.484], [0.946, 1.65, 8.494], [9.335, 7.276, 9.288], [2.76, 8.645, 8.263], [5.923, 1.367, 9.751], [4.216, 4.119, 11.952], [8.089, 6.135, 5.626], [7.242, 4.876, 6.272], [7.464, 10.401, 11.617], [4.338, 1.799, 9.81], [3.957, 9.619, 12.511], [6.336, 0.711, 5.37], [5.46, 7.891, 10.835], [3.209, 7.302, 11.162], [6.229, 2.314, 7.409], [4.731, 7.428, 13.444], [10.471, 4.696, 11.987], [0.662, 1.818, 6.883], [0.393, 9.435, 6.276], [3.767, 2.085, 8.344], [6.037, 2.273, 5.812], [2.039, 2.406, 6.307], [8.977, 3.139, 8.081], [6.831, 1.205, 8.41], [0.445, 10.289, 11.462], [0.237, 0.528, 5.977], [6.647, 10.227, 7.789], [4.456, 2.57, 5.671], [3.451, 2.866, 6.926], [8.374, 9.107, 11.619], [1.895, 8.942, 5.834], [1.212, 3.74, 12.3], [9.952, 2.892, 6.798], [6.951, 3.549, 5.3], [3.434, 4.455, 7.208], [9.718, 8.455, 5.683], [8.378, 7.651, 6.218], [5.082, 3.615, 13.249], [1.422, 2.82, 10.964], [3.227, 8.516, 6.689], [9.87, 9.418, 12.258], [7.992, 3.69, 11.27], [1.594, 0.322, 12.476], [3.613, 6.975, 6.362], [4.294, 3.104, 10.713], [2.683, 4.442, 12.491], [6.135, 9.835, 6.291], [8.95, 5.966, 10.168], [0.512, 7.299, 9.127], [7.717, 7.999, 12.604], [0.296, 9.447, 7.889], [5.799, 5.492, 6.666], [5.75, 7.831, 14.682], [1.303, 9.48, 10.353], [1.537, 0.128, 22.17], [5.372, 8.882, 21.691], [7.255, 6.802, 20.143], [0.168, 0.131, 23.643], [2.565, 6.531, 17.039], [9.374, 1.877, 23.27], [1.536, 7.128, 22.169], [9.374, 8.876, 23.273], [2.793, 0.785, 16.247], [0.952, 1.67, 17.81], [2.236, 3.994, 17.04], [8.309, 5.714, 12.823], [5.417, 7.131, 23.649], [6.015, 0.33, 16.147], [8.229, 0.127, 23.699], [5.646, 5.626, 19.493], [2.649, 1.878, 21.887], [9.435, 5.994, 19.913], [6.231, 3.711, 20.031], [5.674, 7.682, 18.659], [0.169, 7.13, 23.644], [8.228, 3.628, 23.697], [4.121, 8.876, 23.274], [6.785, 7.128, 22.175], [10.486, 1.521, 15.366], [0.121, 5.383, 21.686], [1.803, 2.373, 15.895], [7.897, 1.878, 21.887], [3.876, 1.662, 19.086], [7.828, 4.905, 18.182], [9.45, 0.505, 17.119], [1.536, 3.628, 22.17], [7.271, 8.856, 19.109], [8.228, 7.127, 23.7], [5.417, 0.13, 23.648], [7.898, 5.379, 21.886], [2.454, 8.907, 18.679], [5.723, 1.831, 19.532], [7.899, 8.877, 21.887], [5.417, 3.63, 23.649], [4.121, 5.377, 23.275], [7.157, 3.72, 16.213], [1.464, 3.666, 19.959], [4.122, 1.876, 23.276], [0.412, 9.027, 19.279], [3.708, 5.996, 19.241], [0.122, 8.882, 21.687], [5.371, 5.382, 21.692], [0.873, 6.897, 19.816], [0.168, 3.629, 23.642], [2.976, 3.628, 23.697], [0.175, 9.48, 17.361], [3.498, 3.015, 14.954], [0.079, 2.093, 19.617], [4.603, 9.906, 17.429], [6.786, 0.127, 22.176], [6.638, 0.066, 20.026], [9.157, 3.693, 19.788], [9.43, 0.414, 19.162], [2.977, 0.127, 23.698], [3.926, 7.892, 17.746], [0.121, 1.882, 21.685], [2.65, 8.878, 21.883], [1.368, 0.293, 20.002], [9.373, 5.378, 23.272], [6.785, 3.628, 22.175], [5.37, 1.883, 21.691], [1.854, 5.253, 18.576], [5.616, 5.057, 17.461], [2.976, 7.127, 23.697], [2.73, 0.383, 18.174], [2.649, 5.378, 21.885], [10.256, 2.107, 14.12], [7.88, 1.366, 15.949], [6.154, 9.366, 14.842], [8.913, 2.783, 17.594], [6.482, 1.945, 17.682], [6.876, 4.588, 17.211], [7.706, 6.822, 13.275], [7.593, 2.487, 16.799], [7.651, 9.751, 17.379], [0.918, 2.931, 13.767], [9.137, 7.977, 19.254], [9.215, 2.008, 13.362], [3.753, 1.665, 12.997], [10.18, 5.069, 18.244], [6.992, 6.786, 14.475], [8.997, 4.005, 18.383], [4.438, 2.385, 14.048], [7.17, 1.957, 12.462], [5.456, 1.62, 14.698], [3.925, 5.151, 15.642]]}, "structure_after_r2SCAN": {"cell_angstrom": [10.5, 10.5, 29.0], "elements": "O O Si Si O O O O O Si O O O Si Si Si O O Si O Si O O Si O Si O Si O O O O O O O Si Si O Si O Si Si Si O O O Si Si O Si O O O O Si O O Si O O O O O O Si O O O O O Si O Hf O O O O Hf Hf Hf O O O O O Hf O Hf O Hf O O O O Hf Hf O O Hf O O O Hf Hf Hf O O O O Hf O O Hf O O Hf Hf O O O O O O O O Hf O Hf O O O O Hf O O O Hf Hf O Hf O O Hf O B O O O O B B B O O O O O O O B B La O La", "tags": "01011100010100111110101100111011011000000010000101000001101110110101001122121222111121212111222212121112122211222112112212211112111212212221121211111111111111111111", "positions_angstrom": [[4.548, 9.423, 6.342], [9.91, 3.474, 9.373], [1.286, 8.733, 8.951], [0.412, 2.29, 9.873], [5.127, 7.826, 15.754], [3.497, 0.853, 10.603], [8.358, 1.677, 8.512], [8.595, 7.397, 7.805], [8.01, 4.345, 7.617], [4.619, 6.813, 10.244], [7.079, 8.586, 5.852], [10.295, 1.051, 10.69], [4.397, 6.359, 8.729], [4.321, 5.8, 7.232], [4.519, 8.373, 11.934], [3.262, 0.634, 12.19], [8.832, 8.675, 10.046], [5.193, 5.59, 11.138], [9.108, 5.161, 11.524], [0.946, 1.65, 8.494], [9.348, 7.347, 9.269], [2.76, 8.645, 8.263], [5.943, 1.392, 9.755], [4.449, 4.297, 11.738], [8.089, 6.135, 5.626], [7.242, 4.876, 6.272], [7.591, 10.545, 11.564], [4.392, 1.895, 9.787], [4.105, 9.794, 12.503], [6.336, 0.711, 5.37], [5.535, 8.141, 10.632], [3.377, 7.418, 11.194], [6.229, 2.314, 7.409], [5.075, 7.643, 13.289], [10.725, 4.951, 11.835], [0.662, 1.818, 6.883], [0.393, 9.435, 6.276], [3.767, 2.085, 8.344], [6.037, 2.273, 5.812], [2.039, 2.406, 6.307], [8.977, 3.139, 8.081], [6.831, 1.205, 8.41], [0.555, 10.342, 11.459], [0.237, 0.528, 5.977], [6.647, 10.227, 7.789], [4.456, 2.57, 5.671], [3.451, 2.866, 6.926], [8.468, 9.235, 11.538], [1.895, 8.942, 5.834], [1.448, 3.971, 12.116], [9.952, 2.892, 6.798], [6.951, 3.549, 5.3], [3.434, 4.455, 7.208], [9.718, 8.455, 5.683], [8.378, 7.651, 6.218], [5.329, 3.692, 12.959], [1.531, 2.946, 10.861], [3.227, 8.516, 6.689], [9.953, 9.474, 12.233], [8.171, 3.887, 11.437], [1.69, 0.38, 12.489], [3.613, 6.975, 6.362], [4.369, 3.322, 10.487], [2.925, 4.67, 12.274], [6.135, 9.835, 6.291], [8.947, 6.081, 10.184], [0.512, 7.299, 9.127], [7.761, 8.096, 12.457], [0.296, 9.447, 7.889], [5.799, 5.492, 6.666], [6.088, 8.169, 14.496], [1.375, 9.488, 10.351], [1.952, 0.586, 21.802], [5.787, 9.34, 21.323], [7.674, 7.209, 19.777], [0.584, 0.59, 23.275], [2.839, 7.015, 16.74], [9.79, 2.335, 22.902], [1.952, 7.586, 21.801], [9.79, 9.334, 22.905], [3.185, 1.16, 15.987], [1.388, 2.136, 17.531], [2.499, 4.473, 16.679], [8.706, 5.96, 12.907], [5.832, 7.589, 23.281], [6.362, 0.651, 15.93], [8.644, 0.585, 23.33], [6.074, 6.047, 19.064], [3.064, 2.336, 21.518], [9.825, 6.446, 19.559], [6.65, 4.152, 19.667], [6.084, 8.088, 18.323], [0.585, 7.588, 23.276], [8.644, 4.086, 23.329], [4.537, 9.334, 22.906], [7.201, 7.586, 21.807], [10.882, 1.746, 15.156], [0.537, 5.842, 21.318], [2.165, 2.743, 15.646], [8.312, 2.336, 21.519], [4.282, 2.181, 18.759], [8.139, 5.311, 17.736], [9.775, 0.871, 16.799], [1.952, 4.086, 21.801], [7.647, 9.265, 18.815], [8.644, 7.585, 23.332], [5.833, 0.588, 23.28], [8.313, 5.837, 21.518], [2.811, 9.357, 18.39], [6.132, 2.281, 19.18], [8.315, 9.335, 21.519], [5.833, 4.088, 23.281], [4.536, 5.835, 22.907], [7.486, 4.08, 15.791], [1.824, 4.128, 19.614], [4.537, 2.334, 22.908], [0.785, 9.488, 18.941], [4.113, 6.446, 18.853], [0.538, 9.34, 21.318], [5.786, 5.84, 21.324], [1.252, 7.344, 19.465], [0.584, 4.087, 23.274], [3.392, 4.087, 23.329], [0.524, 9.887, 17.031], [3.9, 3.436, 14.818], [0.443, 2.565, 19.259], [5.013, 10.334, 17.268], [7.202, 0.585, 21.808], [7.053, 0.52, 19.678], [9.498, 4.151, 19.392], [9.831, 0.851, 18.837], [3.392, 0.585, 23.33], [4.254, 8.277, 17.527], [0.537, 2.341, 21.316], [3.066, 9.336, 21.515], [1.771, 0.758, 19.669], [9.788, 5.836, 22.903], [7.201, 4.086, 21.807], [5.786, 2.341, 21.323], [2.188, 5.708, 18.211], [5.931, 5.448, 17.028], [3.391, 7.586, 23.328], [3.154, 0.832, 17.917], [3.064, 5.836, 21.517], [10.65, 2.295, 13.908], [8.222, 1.741, 15.553], [6.53, 9.694, 14.592], [9.282, 3.21, 17.198], [6.898, 2.339, 17.338], [7.186, 4.974, 16.761], [7.964, 7.013, 13.256], [7.952, 2.875, 16.403], [8.019, 10.14, 17.073], [1.232, 3.234, 13.618], [9.52, 8.43, 18.924], [9.681, 2.091, 13.089], [3.763, 1.865, 13.049], [10.517, 5.545, 17.876], [7.283, 7.047, 14.473], [9.318, 4.446, 17.983], [4.674, 2.655, 13.885], [7.492, 2.07, 12.571], [5.701, 1.86, 14.49], [4.094, 5.674, 15.232]]}, "run_times": ["melt and quench of 2 cells with the learned potential PET-MAD, 64 runs (164 atoms): 2,804 to 8,060 s each on 4 vCPUs (AMD EPYC, Intel Xeon).", "r²SCAN relaxation, 128 runs (164 atoms): 140 to 1,223 s each on 16 vCPUs (AMD EPYC, Intel Xeon).", "HSE06 single point, 4 runs (164 atoms): 433 to 554 s each on 16 vCPUs (AMD EPYC)."]}